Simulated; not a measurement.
{"formula": "AgCuIn2Te2Se2", "space_group": "C2", "property": "Seebeck coefficient against doping and temperature", "of": {"carriers": "electrons"}, "method": {"name": "Boltzmann equation at a constant relaxation time, on HSE06's bands with spin–orbit coupling, as our own script fitted them to its levels and r²SCAN's", "program": "The DFT code and BoltzTraP2 26.3.1", "known_error": "In our tests on five undoped semimetals at 300 K, it had the wrong sign in two, and missed the measured coefficients by 8 to 79 μV/K, while it gave another, Fe₂VAl, a false gap of about 1 eV. In later tests with the DFT code on ScAs and WSi₂, whose bands overlap by over 1 eV, it had the right signs, and missed their small coefficients by up to 7 μV/K. In our tests on 16 doped crystals with gaps under 1 eV in r²SCAN, it missed 66 measured coefficients by 20 μV/K in the median, and nine in ten by under 70."}, "notes": ["BoltzTraP2 interpolated the bands from 199 k-points that symmetry leaves distinct, and misses further points near the edges by about 2 meV.", "Each mass is that of one parabolic band with as many electrons and the same conductivity or Seebeck coefficient. Those are of the electrons alone, and count the undoped crystal's own among them.", "The values without an axis are for grains of all orientations side by side. In so low a symmetry the axes are the conductivity's principal ones, which are found anew at each doping and temperature.", "While one sign of carrier conducts, the coefficient depends on how the relaxation time changes with energy, and not on its length. The second set of values has scattering in proportion to the density of states, which in doped crystals missed measurements by more, nearly always falling short, and sometimes had the wrong sign.", "Doping only moves the Fermi level in the static crystal's bands, which is crude at 10²¹ per cm³. Phonon drag and polarons are left out, and whether the crystal can be so doped or so heated isn't calculated.", "The remaining notes are on the crystal's structure and ground state.", "The ground state's two gaps alone don't show whether spin–orbit coupling has inverted the bands.", "r²SCAN+rVV10 puts Cu's and Ag's filled d levels too high, so such a compound's gap is typically 0.6 to 1.1 eV too narrow, and can close.", "With spin–orbit coupling a gap in r²SCAN+rVV10 is usually too narrow, unless the bands are inverted, so it needn't be nearer the real one than the gap without."], "caution": "Some of these results are doubtful; see the notes after them.", "values": {"net_doping_per_cm3": [1e+18, 1e+19, 1e+20, 1e+21], "seebeck_coefficient_microvolt_per_K": {"300 K": [-182, -60, null, null], "600 K": [-274, -115, null, null], "900 K": [-318, -163, -74, null]}, "seebeck_coefficient_with_scattering_by_density_of_states_microvolt_per_K": {"300 K": [-129, -22, null, null], "600 K": [-208, -55, null, null], "900 K": [-255, -89, 10, null]}, "seebeck_coefficient_by_axis_microvolt_per_K": {"best conducting": {"300 K": [-182, -59, null, null], "600 K": [-273, -114, null, null], "900 K": [-317, -163, -78, null]}, "second": {"300 K": [-182, -60, null, null], "600 K": [-273, -115, null, null], "900 K": [-317, -163, -74, null]}, "third": {"300 K": [-183, -61, null, null], "600 K": [-275, -116, null, null], "900 K": [-320, -164, -70, null]}}, "conductivity_over_relaxation_time_1e18_per_ohm_m_s": {"300 K": [0.3, 2.3, null, null], "600 K": [0.26, 2.2, null, null], "900 K": [0.24, 2.0, 12, null]}, "conductivity_over_relaxation_time_by_axis_1e18_per_ohm_m_s": {"best conducting": {"300 K": [0.32, 2.5, null, null], "600 K": [0.28, 2.3, null, null], "900 K": [0.26, 2.1, 13, null]}, "second": {"300 K": [0.3, 2.3, null, null], "600 K": [0.26, 2.1, null, null], "900 K": [0.24, 2.0, 12, null]}, "third": {"300 K": [0.29, 2.3, null, null], "600 K": [0.25, 2.1, null, null], "900 K": [0.23, 1.9, 11, null]}}, "undoped_seebeck_coefficient_microvolt_per_K": {"600 K": -391, "900 K": -266}, "undoped_seebeck_coefficient_with_scattering_by_density_of_states_microvolt_per_K": {"600 K": -547, "900 K": -361}, "undoped_seebeck_coefficient_by_axis_microvolt_per_K": {"best conducting": {"600 K": -319, "900 K": -229}, "second": {"600 K": -456, "900 K": -298}, "third": {"600 K": -410, "900 K": -274}}, "undoped_conductivity_over_relaxation_time_1e18_per_ohm_m_s": {"600 K": 0.0048, "900 K": 0.075}, "undoped_conductivity_over_relaxation_time_by_axis_1e18_per_ohm_m_s": {"best conducting": {"600 K": 0.0053, "900 K": 0.081}, "second": {"600 K": 0.0046, "900 K": 0.073}, "third": {"600 K": 0.0045, "900 K": 0.072}}, "undoped_carriers_of_each_sign_per_cm3": {"600 K": 1.5e+16, "900 K": 2.8e+17}, "fermi_level_above_the_conduction_band_bottom_eV": {"300 K": [0.03, 0.17, null, null], "600 K": [-0.03, 0.15, null, null], "900 K": [-0.1, 0.12, 0.5, null]}, "conductivity_mass_in_electron_masses": {"300 K": [0.093, 0.12, null, null], "600 K": [0.11, 0.13, null, null], "900 K": [0.12, 0.14, 0.24, null]}, "seebeck_mass_in_electron_masses": {"300 K": [0.082, 0.095, null, null], "600 K": [0.089, 0.099, null, null], "900 K": [0.098, 0.11, 0.18, null]}, "highest_power_factor_over_relaxation_time_1e10_W_per_m_K2_s": {"300 K": 1.1, "600 K": 2.9, "900 K": 6.5}, "doping_at_that_power_factor_per_cm3": {"300 K": 2e+18, "600 K": 7e+18, "900 K": 1e+20}, "seebeck_coefficient_at_that_power_factor_microvolt_per_K": {"300 K": -135, "600 K": -132, "900 K": -74}, "with_a_coefficient_of_at_least_100_microvolt_per_K": {"highest_power_factor_over_relaxation_time_1e10_W_per_m_K2_s": {"900 K": 5.6}, "doping_at_that_power_factor_per_cm3": {"900 K": 3e+19}, "seebeck_coefficient_at_that_power_factor_microvolt_per_K": {"900 K": -101}}, "gap_of_these_bands_eV": 0.65}, "structure": {"cell": {"a": 8.601, "b": 12.203, "c": 6.131, "beta": 134.63}, "sites": [["Ag", "2a", 0, 0, 0], ["Cu", "2b", 0, 0.2774, 0.5], ["In", "2a", 0, 0.5085, 0], ["In", "2b", 0, 0.7693, 0.5], ["Te", "4c", 0.2244, 0.1469, 0.961], ["Se", "4c", 0.2337, 0.384, 0.4908]], "relaxed_in": "r²SCAN+rVV10", "starting_structure": "a calculated one from the Materials Project"}, "ground_state": {"method": "r²SCAN+rVV10", "program": "dft", "energy_above_hull_meV_per_atom": 26, "magnetic_order": "none"}, "notes_on_the_results": {"notes": ["The bands are r²SCAN's, corrected by a fit to HSE06's own levels at 38 k-points. Near the edges the fit misses a point that is left out of it by about 7 meV, on average.", "The bands have a gap of 0.65 eV, against a gap of 0.14 eV in r²SCAN with spin–orbit coupling. HSE06 was made self-consistent on a thin k-mesh, which can widen a narrow gap by about 0.05 eV.", "Within 0.3 eV of their bottom, the conduction bands have minima at Γ (one valley).", "The undoped crystal's own electrons and holes change the coefficient by 10 μV/K or more up to 10¹⁸ per cm³ at 900 K, and the second set's often at heavier doping and lower temperature too. Those values hang on the gap, and on giving electrons and holes the same relaxation time.", "The undoped values hang on the gap, and the coefficient above all on the assumption that electrons and holes have the same relaxation time. At 600 K they hold only for a perfect crystal, since a real one's defects can outnumber so few carriers. At 300 K the gap is too wide for the sums to give them.", "A null Seebeck coefficient at one doping is where the Fermi level would lie over 0.5 eV beyond the gap, which wasn't calculated.", "The highest power factor is sought among the dopings of 10¹⁷ to 10²¹ per cm³ that give the coefficient the carriers' own sign, and leave the Fermi level within 0.5 eV of the gap. At 900 K it is still rising at one of those limits. At 900 K its coefficient is under 100 μV/K in size, so the carriers' own conduction of heat would leave a poor thermoelectric."]}, "run_times": {"this_property": ["r²SCAN single point (8 atoms, 36 k-points): 9 s on 4 vCPUs (Intel Xeon Platinum 8488C).", "r²SCAN single point (8 atoms, 189 k-points): 3 s on one H100 GPU.", "r²SCAN single point with band energies, 2 runs (8 atoms, 96 k-points): 17 s (bands at 5 k-points) and 49 s (bands at 171 k-points) on 4 vCPUs (Intel Xeon 6975P-C).", "r²SCAN single point with band energies (8 atoms, 96 k-points, bands at 5 k-points): 3 s on one H100 GPU.", "r²SCAN+SOC single point with band energies, 7 runs (8 atoms, 75 k-points): from 14 s (bands at 8 k-points) to 36 s (bands at 64 k-points) on 16 vCPUs, summing to 2.9 min.", "Gaussian-process model of a hybrid's correction to the bands, 3 runs: 1 to 2 s each on 4 vCPUs (Intel Xeon), summing to 5 s.", "HSE06+SOC single point with band energies, 2 runs (8 atoms, 16 k-points, light settings): 3.2 min (bands at 12 k-points) and 5.3 min (bands at 18 k-points) on 16 vCPUs.", "BoltzTraP2, band interpolation and Boltzmann transport (8 atoms, 10 bands, 199 irreducible k-points): 26 s on 4 vCPUs (Intel Xeon).", "BoltzTraP2, band interpolation and search for valleys (8 atoms, 10 bands, 199 irreducible k-points): 20 s on 4 vCPUs (Intel Xeon).", "Together these used 3.2 vCPU-hours and 6 s of an H100."]}}